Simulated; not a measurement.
{"formula": "Ag8GeS6", "space_group": "Pna2_1", "property": "the gap in a hybrid made for molecules, with unscreened exchange at long range", "method": {"name": "a long-range corrected hybrid, starting from the crystal as relaxed in r²SCAN", "program": "dft", "settings": {"hybrid": "LC-wPBE"}, "run_in": "LC-ωPBE", "as_run": ["The DFT code calculated the crystal as relaxed in r²SCAN, with no atom moved, in LC-ωPBE, which has no exact exchange at short range and 100% at long range, on PBE."], "in_general": "CAM-B3LYP (Yanai et al., 2004) and LC-ωPBE (Vydrov and Scuseria, 2006) lack a crystal's screening. Spin–orbit coupling and zero-point motion are left out. Allowing for those, in our tests CAM-B3LYP's gaps were 1 to 3 eV too wide in semiconductors and main-group oxides, and LC-ωPBE's 4 to 5, reaching 5 and 7 with partly filled d shells. CAM-B3LYP was within about 1 eV in alkali halides and alkaline-earth fluorides. The DFT code gives the levels and the moments. Our own scripts find the band edges, taking levels between the k-mesh's points from a like hybrid of shorter range."}, "notes": ["The DFT code calculated the crystal as relaxed in r²SCAN, with no atom moved, in LC-ωPBE, which has no exact exchange at short range and 100% at long range, on PBE."], "values": {"band_gap_by_LC-ωPBE_in_eV": 6.38}, "structure": {"cell": {"a": 15.187, "b": 7.489, "c": 10.618}, "sites": [["Ag", "4a", 0.0137, 0.0175, 0], ["Ag", "4a", 0.059, 0.2337, 0.2236], ["Ag", "4a", 0.0683, 0.5725, 0.9048], ["Ag", "4a", 0.0911, 0.6064, 0.5825], ["Ag", "4a", 0.1324, 0.2698, 0.7582], ["Ag", "4a", 0.2234, 0.0057, 0.9714], ["Ag", "4a", 0.2305, 0.8765, 0.5755], ["Ag", "4a", 0.2407, 0.6353, 0.7945], ["Ge", "4a", 0.1234, 0.7317, 0.2372], ["S", "4a", 0.004, 0.7274, 0.1164], ["S", "4a", 0.1139, 0.8259, 0.7549], ["S", "4a", 0.1204, 0.2709, -0.0056], ["S", "4a", 0.1217, 0.4942, 0.3631], ["S", "4a", 0.1276, 0.9727, 0.3612], ["S", "4a", 0.2402, 0.7286, 0.1125]], "relaxed_in": "r²SCAN", "starting_structure": "a measured one from the Crystallography Open Database"}, "notes_on_the_results": {"notes": ["Band gap (LC-ωPBE): 6.38 eV, direct, at Γ. r²SCAN's own gap is 0.95 eV, and direct."]}, "run_times": {"this_calculation": ["LC-ωPBE single point (60 atoms, 4 k-points): 12 min on 32 vCPUs (Intel Xeon)."]}}